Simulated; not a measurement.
{"formula": "La3NiRh6Pt2", "space_group": "R-3m", "property": "electric field gradients and quadrupole couplings", "method": {"name": "r²SCAN", "program": "our DFT code", "known_error": "These runs use's own PAW data, which differ from the ground state's."}, "notes": ["The gradients are for atoms at rest. Vzz is the tensor's principal value of largest size. A coupling is the size of eQVzz/h, for the isotope's tabulated quadrupole moment Q (Stone, IAEA, INDC(NDS)-0833, 2021). A site's number counts its element's sites in the structure's order.", "Spin–orbit coupling is left out, which can move the gradients at and beside Pt. In our tests it moved some heavy elements' by next to nothing, and Bi's in Bi₂Se₃ by over half.", "We haven't compared a gradient at Pt with measurement, so the known error doesn't cover it."], "caution": "Some of these results are doubtful; see the notes after them.", "structure": {"cell": {"a": 5.372, "c": 25.909}, "sites": [["La", "3a", 0, 0, 0], ["La", "6c", 0, 0, 0.139], ["Ni", "3b", 0, 0, 0.5], ["Rh", "18h", 0.1661, 0.8339, 0.4178], ["Pt", "6c", 0, 0, 0.3324]], "relaxed_in": "r²SCAN", "starting_structure": "a calculated one from the Open Quantum Materials Database"}, "values": {"sites": {"La1": {"Vzz_1e21_V_per_m2": 20.0, "asymmetry": 0.0, "isotope": "139La", "quadrupole_coupling_size_MHz": 99.7, "highest_NQR_line_MHz": 21.4}, "La2": {"Vzz_1e21_V_per_m2": 0.83, "asymmetry": 0.0, "isotope": "139La", "quadrupole_coupling_size_MHz": 4.15, "highest_NQR_line_MHz": 0.89}, "Ni": {"Vzz_1e21_V_per_m2": -1.67, "asymmetry": 0.0, "isotope": "61Ni", "quadrupole_coupling_size_MHz": 6.53, "highest_NQR_line_MHz": 3.26}, "Rh": {"Vzz_1e21_V_per_m2": -6.37, "asymmetry": 0.54}, "Pt": {"Vzz_1e21_V_per_m2": -14.0, "asymmetry": 0.0, "Vzz_axis": "along c"}}}, "ground_state": {"method": "r²SCAN", "program": "our DFT code", "energy_above_hull_meV_per_atom": 44, "magnetic_order": "none"}, "notes_on_the_results": {"notes": ["By Löwdin's projections in our DFT code, Pt's d orbitals hold 8.93 electrons, and dxy + dx²−y² − (dxz + dyz)/2 − dz² is +0.22, with z along the axis of Vzz. These counts move charge from anions to cations, so they compare only between sites with like neighbours, and to about 0.03 electron. A positive imbalance makes Vzz more positive, but uneven p orbitals, which aren't counted, often outweigh it.", "The gradient at Pt is what is left of large parts that cancel.", "The gradient at Ni is less sure than the known error says. In our repeats of gradients over 0.3 × 10²¹ V/m² that passed our other checks, our DFT code's and VASP's sizes differed by over a quarter at 17 of 48 sites of Ni, against 4% of the sites of most other elements.", "At La1, La2, Ni and Rh, a coarser mesh of k-points may change the gradient by up to a quarter, or by 0.04 × 10²¹ V/m² where it is small."]}, "run_times": {"this_property": ["Our DFT code, r²SCAN single point with electric field gradients (12 atoms, 864 k-points): 2.9 min on 4 vCPUs (Intel Xeon).", "Our DFT code, r²SCAN single point with electric field gradients on a coarser k-mesh as a check (12 atoms, 500 k-points): 48 s on 4 vCPUs (Intel Xeon).", "Our DFT code, r²SCAN single point (12 atoms, 500 k-points): 61 s on 4 vCPUs (Intel Xeon).", "Together these used 19 vCPU-minutes."]}}